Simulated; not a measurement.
{"formula": "KPt6AgB2", "space_group": "P6/mmm", "property": "electric field gradients and quadrupole couplings", "method": {"name": "r²SCAN", "program": "dft", "known_error": "These runs use's own PAW data, which differ from the ground state's."}, "notes": ["The gradients are for atoms at rest. Vzz is the tensor's principal value of largest size. A coupling is the size of eQVzz/h, for the isotope's tabulated quadrupole moment Q (Stone, IAEA, INDC(NDS)-0833, 2021).", "Spin–orbit coupling is left out, which can move the gradients at and beside Pt. In our tests it moved some heavy elements' by next to nothing, and Bi's in Bi₂Se₃ by over half.", "We haven't compared a gradient at Pt with measurement, so the known error doesn't cover it."], "caution": "Some of these results are doubtful; see the notes after them.", "structure": {"cell": {"a": 5.595, "c": 5.578}, "sites": [["K", "1a", 0, 0, 0], ["Pt", "6i", 0.5, 0, 0.2593], ["Ag", "1b", 0, 0, 0.5], ["B", "2c", "1/3", "2/3", 0]], "relaxed_in": "r²SCAN", "starting_structure": "a calculated one, made by putting other elements into a structure from the Materials Project or the Crystallography Open Database and relaxing it with the learned potential PET-OMat"}, "values": {"sites": {"K": {"Vzz_1e21_V_per_m2": 2.8, "asymmetry": 0.0, "isotope": "39K", "quadrupole_coupling_size_MHz": 4.08, "highest_NQR_line_MHz": 2.04}, "Pt": {"Vzz_1e21_V_per_m2": -7.92, "asymmetry": 0.95, "Vzz_axis": "at right angles to c"}, "Ag": {"Vzz_1e21_V_per_m2": 10.9, "asymmetry": 0.0}, "B": {"Vzz_1e21_V_per_m2": -0.17, "asymmetry": 0.0, "isotope": "11B", "quadrupole_coupling_size_MHz": 0.171, "highest_NQR_line_MHz": 0.086}}}, "ground_state": {"method": "r²SCAN", "program": "dft", "energy_above_hull_meV_per_atom": 16, "magnetic_order": "none"}, "notes_on_the_results": {"notes": ["By Löwdin's projections in the DFT code, Pt's d orbitals hold 8.96 electrons, and dxy + dx²−y² − (dxz + dyz)/2 − dz² is +0.20, with z along the axis of Vzz. These counts move charge from anions to cations, so they compare only between sites with like neighbours, and to about 0.03 electron. A positive imbalance makes Vzz more positive, but uneven p orbitals, which aren't counted, often outweigh it.", "The gradient at Pt is what is left of large parts that cancel.", "At K, Ag and B, a coarser mesh of k-points may change the gradient by up to a quarter, or by 0.04 × 10²¹ V/m² where it is small.", "Where the asymmetry is near 1, Vzz's sign and axis say little."]}, "run_times": {"this_property": ["r²SCAN single point with electric field gradients (10 atoms, 15×15×15 k-mesh): 48 s on 4 vCPUs (Intel Xeon).", "r²SCAN single point with electric field gradients on a coarser k-mesh as a check (10 atoms, 12×12×12 k-mesh): 82 s on 4 vCPUs (Intel Xeon).", "r²SCAN single point (10 atoms, 9×9×9 k-mesh): 11 s on 4 vCPUs (AMD EPYC).", "Together these used 9.4 vCPU-minutes."]}}